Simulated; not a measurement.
{"formula": "BaIn3Ge2", "space_group": "C2/m", "property": "orbital make-up of the electronic states", "method": {"name": "r²SCAN, with Löwdin's projections of the states", "program": "our DFT code", "known_error": "In our tests on 61 crystals, our DFT code and VASP agreed within 0.05 eV on a centre and 1 point on a share nine times in ten, but another choice of orbitals often changes a share by 10 to 60% of itself, and typically moves a centre by 0.1 eV, or by 0.3 for an early metal's d and 0.7 for a metal's p."}, "notes": ["Our DFT code projects the states on free atoms' orbitals, made orthogonal by Löwdin's method, and our own script averages over energy, so counts and shares are approximate.", "A shell's centre is the mean energy of the middle 80% of its filled states, over all its element's atoms, and its marks are the means around their 10% and 90% points. Its count includes its share of the bonds, so a formally empty shell has one too.", "Energies are from the Fermi level, and states are counted down to −17 eV. A shell may have gaps between its marks, so its centre is a mean and needn't be a level. Weight in a distant band can pull a mark far out, and the centre too.", "Densities of states are of both spins, and are converged to about 5%, except beside narrow peaks and in dips. Those at the Fermi level are averaged over about 0.1 eV, so beside a steep edge they take in its tail.", "The rest of the states lies in shells that aren't named, such as most elements' outer s, or in no orbital, as between the atoms. Most metals' empty p shells aren't projected on, so their neighbours' counts and shares take in part of that weight.", "The empty d shell of Ba is projected on for the shares, and not for the counts.", "The d shell of Ba is wide enough to take in part of the neighbours' states, so its weight at the Fermi level can be too high.", "These states are calculated without spin–orbit coupling, which would split Ba 5p and In 5p."], "structure": {"cell": {"a": 17.766, "b": 4.361, "c": 9.579, "beta": 117.08}, "sites": [["Ba", "4i", 0.1177, 0, 0.1355], ["In", "4i", 0.0454, 0, 0.6639], ["In", "4i", 0.3109, 0, 0.1244], ["In", "4i", 0.3438, 0, 0.5347], ["Ge", "4i", 0.2119, 0, 0.6669], ["Ge", "4i", 0.4844, 0, 0.1933]], "relaxed_in": "r²SCAN", "starting_structure": "a calculated one from the Alexandria database"}, "values": {"filled_shells": {"Ba 5p": {"electrons_per_atom": 5.9, "centre_eV": -14.08, "lower_mark_eV": -14.4, "upper_mark_eV": -13.5}, "In 5s": {"electrons_per_atom": 1.3, "centre_eV": -5.04, "lower_mark_eV": -9.1, "upper_mark_eV": -1.4}, "In 5p": {"electrons_per_atom": 1.8, "centre_eV": -3.61, "lower_mark_eV": -9.3, "upper_mark_eV": -0.7}, "Ge 4s": {"electrons_per_atom": 1.5, "centre_eV": -7.99, "lower_mark_eV": -9.9, "upper_mark_eV": -3.4}, "Ge 4p": {"electrons_per_atom": 3.1, "centre_eV": -2.49, "lower_mark_eV": -6.1, "upper_mark_eV": -0.7}}, "states_at_the_fermi_level_per_eV_per_atom": 0.28, "mean_states_per_eV_per_atom_in_ranges_from_the_fermi_level": {"−1.5 to 0 eV": 0.48, "−0.3 to 0 eV": 0.34, "0 to 0.3 eV": 0.26, "0 to 1.5 eV": 0.39}, "shares_at_the_fermi_level_percent": {"In 5p": 33, "Ge 4p": 32, "Ba 5d": 14, "In 5s": 13, "Ge 4s": 4, "the rest": 3}, "states_at_the_fermi_level_per_eV_per_atom_of_its_element": {"Ba 5d": 0.24, "In 5s": 0.074, "In 5p": 0.18, "Ge 4s": 0.037, "Ge 4p": 0.26}}, "ground_state": {"method": "r²SCAN", "program": "our DFT code", "energy_above_hull_meV_per_atom": 118, "magnetic_order": "none"}, "notes_on_the_results": {"notes": ["Within 1.5 eV of the Fermi level the density of states, per eV and atom and averaged over about 0.1 eV, is highest (0.64) at −1.25 eV. Within 1.5 eV of the Fermi level it is lowest (0.25) at +0.15 eV."]}, "run_times": {"this_property": ["Our DFT code, r²SCAN single point with density of states, 2 runs (12 atoms, 324 k-points, 2,048-point k-mesh for the density of states): 70 s to 2.8 min each on 16 vCPUs.", "Of these, the runs added for the analysis of the shells (methods run: r²SCAN) used 19 vCPU-minutes.", "Of these, the runs added for the analysis of the Fermi level (methods run: r²SCAN) used 45 vCPU-minutes.", "A calculation may also rest on runs that weren't added for it."]}}